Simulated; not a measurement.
{"material": "amorphous SiO₂/largely crystalline HfO₂ with an oxide layer of 75% Ga and 25% Ba", "family": "dipole layers between amorphous silica and largely crystalline hafnia", "design": {"dopant": "Ga", "codopant": "Ba", "share": 25}, "added_cations_1e14_per_cm2": {"Ba": 1.81, "Ga": 5.44}, "method": "Learned potentials made this structure. NEP89 quenched the two films, and PET-MAD relaxed them, and then, with every mass set to 25 u, melted the middle of the stack at 5000 K, held it at 3200 K for 4.5 ps, cooled it to 1400 K in 9 ps and then to 100 K, and relaxed it. r²SCAN at 500 eV (PAW, Γ point, dipole correction) then relaxed it for up to 12 steps, towards 0.12 eV/Å. Atoms tagged 0 stayed where the potentials put them, and those tagged 2 moved as one body. The undoped stacks' and crystalline oxides' values were calculated beforehand in the DFT code, with the same PAW files. A threshold shift is the vacuum step of a blank, which is the same stack with a layer of HfO₂, less this stack's.", "check_against_measurements": "This method missed its check: for six elements, differences between mean shifts were 0.32 V off, where 0.25 was allowed and predicting no change gives 0.44. That supports a large change's direction, and not its size. The other quantities are unchecked. No measured shift was compared for Ba. No measured shift was compared for Ga.", "limits": "There is no silicon channel, gate metal or fixed charge, and the layer was put at the interface by hand. The potentials have no explicit long-range electrostatics. PET-MAD's energies favour large dipoles more than r²SCAN's do, so it probably exaggerates differences between layers. The slab's free faces can set its gap. The melt's height is fixed by an assumed volume for each oxide, which the added thickness mostly repeats.", "note": "This is one small glass. Its step scatters from glass to glass by 0.6 to 1.2 V, depending on the layer, so only the mean of many is a prediction. A state's shares are as the DFT code divides it among the atoms, and another division would give other shares.", "zero_of_the_shifts": "The blank only adds HfO₂ to HfO₂, which should shift nothing, yet its vacuum step lies 0.26 ± 0.05 V from that of the stack with no layer, for an unknown cause. So the zero of these shifts is unsure by about that much, and those from the blank were mostly more negative than the measured ones.", "threshold_shift_of_all_cells_V": {"mean": -0.39, "standard_error": 0.079, "cells": 128, "mean_from_the_stack_with_no_layer": -0.126}, "r2SCAN": {"vacuum_step_hafnia_less_silica_eV": -0.703, "slab_gap_eV": 4.06, "highest_filled_state_shares": {"Si": 0.0, "O": 0.94, "Hf": 0.05, "Ga": 0.01, "Ba": 0.0}, "lowest_empty_state_shares": {"Si": 0.05, "O": 0.61, "Hf": 0.15, "Ga": 0.12, "Ba": 0.06}, "threshold_shift_V": -0.701, "largest_force_left_eV_per_angstrom": 0.119, "dopants": {"Ba": {"effective_coordination_number": 5.23, "oxygen_bond_angstrom": 2.762, "share_of_its_oxygens_on_Si": 0.75, "share_of_its_oxygens_on_Hf": 0.33}, "Ga": {"effective_coordination_number": 4.25, "oxygen_bond_angstrom": 1.874, "share_of_its_oxygens_on_Si": 0.35, "share_of_its_oxygens_on_Hf": 0.65}}, "Si_O_Si_bridges": 41, "oxygens_on_one_Si": 14, "O_O_bonds": 0}, "structure_from_the_learned_potentials": {"cell_angstrom": [10.5, 10.5, 29.0], "elements": "Si O Si O O Si Si O Si O O O O Si O Si O O O O Si O Si O O Si Si Si O O O O Si O O Si O O O Si O O O Si O Si O O O O O O O Si Si O O O O O O O Si Si Si O Si O O Si O O O Hf O O O Hf Hf O Hf O O O O O O O O O O Hf O O O Hf O O O Hf O O O O O Hf O O O Hf O Hf O Hf Hf O Hf O O O O O Hf Hf O Hf Hf O O O Hf O Hf Hf O O Hf O O O Hf O Hf Hf O Ga Ba Ga Ga O O O O Ga Ga O O O Ga O O Ba O", "tags": "0000110001101111111110100001111010101101010011010100110011100000000011001221112122121221222111111121221122212212212212111222111122122112212221111111111111111111111", "positions_angstrom": [[4.75, 7.036, 8.834], [2.42, 5.132, 6.088], [0.911, 1.338, 6.353], [9.968, 1.146, 5.584], [8.273, 0.444, 12.335], [7.435, 5.727, 9.509], [4.015, 5.354, 6.466], [6.361, 6.863, 9.044], [9.177, 10.267, 6.017], [10.214, 8.41, 9.859], [5.823, 10.429, 11.776], [8.077, 5.046, 8.187], [0.735, 5.694, 13.166], [4.413, 0.46, 11.159], [6.821, 4.627, 10.529], [8.969, 8.042, 10.816], [2.652, 4.147, 10.696], [9.278, 8.156, 12.375], [4.546, 0.66, 9.558], [2.174, 8.625, 9.692], [1.49, 4.585, 9.622], [4.184, 5.686, 8.075], [3.02, 8.281, 11.026], [8.884, 2.545, 8.299], [4.571, 6.675, 5.678], [6.017, 2.934, 6.441], [1.333, 4.062, 6.682], [7.327, 0.06, 11.109], [2.225, 7.654, 12.296], [5.513, 5.225, 12.752], [3.4, 9.768, 11.585], [9.097, 10.41, 7.657], [1.783, 6.789, 13.684], [2.568, 8.235, 5.697], [3.965, 1.893, 11.699], [8.727, 3.839, 7.326], [7.727, 9.094, 10.522], [7.111, 1.11, 9.879], [7.56, 3.459, 6.236], [6.828, 4.41, 12.171], [10.188, 4.301, 6.688], [6.825, 2.861, 12.553], [1.618, 2.688, 5.847], [0.97, 7.788, 9.05], [1.245, 6.192, 9.377], [10.422, 2.555, 11.1], [4.386, 8.223, 7.774], [1.396, 2.031, 11.65], [6.209, 0.022, 7.693], [9.898, 1.24, 10.197], [0.701, 8.116, 7.515], [10.209, 9.089, 5.497], [0.123, 3.887, 10.177], [2.746, 2.956, 11.84], [6.171, 10.5, 6.063], [0.667, 1.459, 7.953], [8.533, 6.564, 10.338], [2.935, 3.554, 13.306], [4.223, 7.371, 10.375], [5.818, 1.536, 5.602], [7.659, 10.104, 5.487], [1.819, 3.884, 8.203], [4.148, 8.184, 6.151], [5.887, 1.155, 8.802], [1.2, 8.951, 6.211], [4.926, 4.071, 6.048], [9.696, 1.158, 8.543], [5.078, 9.391, 5.562], [8.047, 5.3, 12.811], [5.914, 3.593, 16.404], [1.77, 10.483, 6.223], [5.759, 2.565, 8.012], [4.257, 8.279, 19.453], [4.248, 2.493, 23.089], [0.247, 9.497, 21.5], [6.66, 3.901, 19.807], [3.847, 4.597, 19.793], [0.034, 9.728, 19.242], [6.914, 7.743, 21.986], [7.153, 4.397, 17.104], [4.25, 5.992, 23.088], [3.104, 0.744, 23.51], [6.791, 0.783, 19.922], [5.547, 7.741, 23.458], [9.7, 3.124, 17.781], [0.25, 5.995, 21.5], [5.498, 9.496, 21.502], [2.871, 6.728, 17.25], [0.295, 4.243, 23.455], [8.024, 2.493, 21.697], [8.026, 5.993, 21.695], [9.112, 5.025, 16.922], [9.552, 8.0, 19.478], [7.581, 1.529, 17.389], [9.232, 9.699, 17.558], [6.868, 5.808, 18.921], [6.431, 9.4, 17.946], [1.504, 0.579, 19.868], [8.354, 4.243, 23.508], [0.037, 6.17, 19.467], [5.495, 2.494, 21.502], [3.106, 7.744, 23.51], [9.242, 1.142, 14.87], [1.45, 9.163, 17.814], [0.244, 2.492, 21.498], [9.499, 2.492, 23.085], [3.103, 4.244, 23.513], [1.668, 7.395, 19.851], [5.545, 4.242, 23.458], [9.502, 9.492, 23.088], [3.84, 10.475, 16.45], [9.499, 5.992, 23.085], [0.298, 0.744, 23.457], [7.829, 2.253, 19.149], [1.663, 4.243, 21.984], [2.776, 9.494, 21.698], [2.708, 0.405, 18.008], [5.498, 5.993, 21.501], [6.978, 7.621, 19.816], [5.16, 6.108, 17.986], [1.087, 4.375, 19.796], [8.356, 0.745, 23.513], [4.25, 9.493, 23.087], [6.913, 0.743, 21.987], [0.194, 6.316, 17.382], [9.422, 1.102, 16.829], [5.582, 9.692, 16.179], [9.654, 3.01, 12.435], [2.773, 2.494, 21.7], [2.777, 5.992, 21.698], [4.474, 2.813, 19.485], [5.546, 0.745, 23.46], [1.662, 0.742, 21.983], [3.496, 6.546, 19.267], [8.861, 5.159, 19.112], [8.025, 9.494, 21.704], [1.664, 7.743, 21.984], [4.24, 0.632, 19.314], [8.356, 7.74, 23.512], [0.297, 7.744, 23.456], [6.912, 4.243, 21.984], [9.538, 1.122, 19.398], [7.472, 1.53, 13.95], [0.714, 2.5, 19.153], [4.898, 4.713, 15.62], [4.163, 4.729, 13.862], [6.815, 7.641, 13.32], [8.02, 8.386, 18.302], [5.412, 9.699, 19.573], [1.216, 7.845, 14.839], [5.165, 2.884, 17.635], [6.386, 2.643, 15.216], [5.302, 7.857, 15.512], [1.363, 7.632, 16.706], [9.719, 4.678, 13.332], [9.462, 4.53, 15.118], [6.613, 10.336, 14.638], [7.905, 6.8, 17.326], [4.425, 6.444, 16.289], [2.651, 2.446, 18.542], [0.857, 1.161, 17.378], [0.189, 10.085, 13.136], [3.184, 6.226, 14.337]]}, "structure_after_r2SCAN": {"cell_angstrom": [10.5, 10.5, 29.0], "elements": "Si O Si O O Si Si O Si O O O O Si O Si O O O O Si O Si O O Si Si Si O O O O Si O O Si O O O Si O O O Si O Si O O O O O O O Si Si O O O O O O O Si Si Si O Si O O Si O O O Hf O O O Hf Hf O Hf O O O O O O O O O O Hf O O O Hf O O O Hf O O O O O Hf O O O Hf O Hf O Hf Hf O Hf O O O O O Hf Hf O Hf Hf O O O Hf O Hf Hf O O Hf O O O Hf O Hf Hf O Ga Ba Ga Ga O O O O Ga Ga O O O Ga O O Ba O", "tags": "0000110001101111111110100001111010101101010011010100110011100000000011001221112122121221222111111121221122212212212212111222111122122112212221111111111111111111111", "positions_angstrom": [[4.75, 7.036, 8.834], [2.42, 5.132, 6.088], [0.911, 1.338, 6.353], [9.968, 1.146, 5.584], [8.25, 0.424, 12.266], [7.428, 5.724, 9.494], [4.015, 5.354, 6.466], [6.361, 6.863, 9.044], [9.177, 10.267, 6.017], [10.228, 8.396, 9.883], [5.801, 10.397, 11.706], [8.077, 5.046, 8.187], [0.635, 5.706, 13.002], [4.387, 0.458, 11.13], [6.755, 4.616, 10.449], [8.96, 8.022, 10.808], [2.635, 4.133, 10.692], [9.222, 8.15, 12.371], [4.526, 0.686, 9.534], [2.188, 8.653, 9.619], [1.482, 4.585, 9.618], [4.184, 5.686, 8.075], [2.995, 8.298, 10.97], [8.884, 2.545, 8.299], [4.571, 6.675, 5.678], [6.017, 2.934, 6.441], [1.333, 4.062, 6.682], [7.311, 0.02, 11.053], [2.136, 7.664, 12.18], [5.386, 5.18, 12.632], [3.379, 9.765, 11.553], [9.097, 10.41, 7.657], [1.671, 6.796, 13.546], [2.568, 8.235, 5.697], [3.919, 1.871, 11.701], [8.727, 3.839, 7.326], [7.724, 9.065, 10.46], [7.12, 1.096, 9.85], [7.56, 3.459, 6.236], [6.715, 4.379, 12.078], [10.188, 4.301, 6.688], [6.729, 2.816, 12.388], [1.618, 2.688, 5.847], [0.97, 7.788, 9.05], [1.26, 6.194, 9.372], [10.382, 2.552, 11.052], [4.386, 8.223, 7.774], [1.346, 2.018, 11.605], [6.209, 0.022, 7.693], [9.884, 1.214, 10.18], [0.701, 8.116, 7.515], [10.209, 9.089, 5.497], [0.106, 3.885, 10.136], [2.693, 2.927, 11.821], [6.171, 10.5, 6.063], [0.667, 1.459, 7.953], [8.535, 6.541, 10.329], [2.82, 3.506, 13.298], [4.205, 7.372, 10.36], [5.818, 1.536, 5.602], [7.659, 10.104, 5.487], [1.819, 3.884, 8.203], [4.148, 8.184, 6.151], [5.887, 1.155, 8.802], [1.2, 8.951, 6.211], [4.926, 4.071, 6.048], [9.696, 1.158, 8.543], [5.078, 9.391, 5.562], [7.92, 5.269, 12.739], [5.802, 3.624, 16.232], [1.77, 10.483, 6.223], [5.759, 2.565, 8.012], [4.117, 8.294, 19.293], [4.104, 2.581, 22.86], [0.104, 9.585, 21.272], [6.525, 3.991, 19.598], [3.731, 4.632, 19.631], [-0.096, 9.784, 19.048], [6.77, 7.831, 21.758], [7.03, 4.455, 16.912], [4.107, 6.08, 22.859], [2.961, 0.832, 23.282], [6.631, 0.894, 19.687], [5.403, 7.83, 23.23], [9.568, 3.204, 17.598], [0.106, 6.083, 21.272], [5.355, 9.584, 21.274], [2.714, 6.771, 17.083], [0.152, 4.331, 23.227], [7.88, 2.581, 21.469], [7.883, 6.082, 21.467], [8.983, 5.073, 16.737], [9.397, 8.072, 19.278], [7.466, 1.612, 17.158], [9.112, 9.752, 17.343], [6.729, 5.892, 18.723], [6.277, 9.473, 17.723], [1.364, 0.656, 19.638], [8.211, 4.332, 23.28], [-0.115, 6.25, 19.258], [5.352, 2.583, 21.273], [2.963, 7.832, 23.281], [9.147, 1.178, 14.711], [1.309, 9.251, 17.584], [0.101, 2.58, 21.269], [9.356, 2.58, 22.856], [2.96, 4.332, 23.285], [1.508, 7.493, 19.624], [5.402, 4.33, 23.229], [9.359, 9.58, 22.86], [3.655, 10.515, 16.18], [9.356, 6.08, 22.857], [0.154, 0.832, 23.229], [7.691, 2.343, 18.917], [1.519, 4.332, 21.756], [2.633, 9.582, 21.47], [2.567, 0.49, 17.763], [5.355, 6.081, 21.272], [6.827, 7.725, 19.592], [5.003, 6.148, 17.823], [0.971, 4.473, 19.561], [8.213, 0.833, 23.284], [4.106, 9.582, 22.859], [6.769, 0.832, 21.758], [0.04, 6.392, 17.173], [9.315, 1.169, 16.661], [5.403, 9.73, 15.972], [9.568, 3.004, 12.348], [2.63, 2.582, 21.471], [2.634, 6.08, 21.47], [4.345, 2.856, 19.298], [5.403, 0.833, 23.231], [1.519, 0.831, 21.755], [3.338, 6.577, 19.109], [8.721, 5.231, 18.907], [7.881, 9.582, 21.476], [1.521, 7.832, 21.756], [4.092, 0.65, 19.068], [8.212, 7.829, 23.284], [0.154, 7.833, 23.228], [6.769, 4.332, 21.756], [9.405, 1.189, 19.138], [7.378, 1.53, 13.823], [0.604, 2.588, 18.929], [4.772, 4.746, 15.492], [4.042, 4.721, 13.76], [6.723, 7.622, 13.231], [7.878, 8.464, 18.082], [5.262, 9.73, 19.354], [1.098, 7.876, 14.67], [5.074, 2.902, 17.462], [6.258, 2.699, 15.018], [5.136, 7.889, 15.346], [1.228, 7.692, 16.536], [9.626, 4.684, 13.192], [9.379, 4.527, 14.966], [6.497, 10.346, 14.478], [7.755, 6.871, 17.115], [4.265, 6.474, 16.131], [2.539, 2.52, 18.347], [0.755, 1.288, 17.144], [0.162, 10.121, 13.102], [3.062, 6.23, 14.204]]}, "run_times": ["melt and quench of 2 cells with the learned potential PET-MAD, 64 runs (163 atoms): 2,168 to 7,586 s each on 4 vCPUs (AMD EPYC, Intel Xeon).", "r²SCAN relaxation, 128 runs (163 atoms): 116 to 710 s each on 16 vCPUs (AMD EPYC, Intel Xeon).", "HSE06 single point, 4 runs (163 atoms): 454 to 679 s each on 16 vCPUs (AMD EPYC)."]}